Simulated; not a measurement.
{"formula": "Zn4TeSe3", "space_group": "P-43m", "property": "point defect", "of": {"defect": "interstitial Se"}, "method": {"name": "HSE06 supercell at one k-point, with the atoms relaxed from where r²SCAN+rVV10 left them after a search in PBEsol, and corrected for its size, with r²SCAN+rVV10's changes of energy in a larger supercell of 96 atoms", "program": "VASP 6.6.1, with our DFT code for the band gap and the permittivities, and pydefect 0.10.1 for the correction", "known_error": "This sort of defect wasn't checked systematically, but donors' levels deeper than 0.1 eV were 0.3 eV from measured ones on average, and anion vacancies' 0.5 eV; those tests had no larger supercell and no relaxation in the hybrid."}, "notes": ["Charges from +4 to −2 were calculated, in a supercell of 48 atoms whose images lie 10.0 Å apart. There, at one mean-value k-point, away from Γ, VASP relaxed 38 defect structures with PBEsol, and then, with r²SCAN+rVV10, the best at each charge that the defect held. A relaxation stops, often at its first step in the second functional, once it is predicted to gain under 4 meV more in the first or 8 meV in the second, and that gain is counted. One that runs out of steps may have up to 50 meV left. The size correction (after Kumagai and Oba) uses a static permittivity of 9.7.", "Only its likeliest places were calculated, so a lower one may have been missed. Only the nearest neighbours are listed, so longer bonds may be left out.", "The remaining notes are on the crystal's structure and ground state.", "The gap in r²SCAN+rVV10 is typically 20 to 30% too narrow, by our tests.", "With spin–orbit coupling a gap in r²SCAN+rVV10 is usually too narrow, so it needn't be nearer the real one than the gap without."], "caution": "Some of these results are doubtful; see the notes after them.", "structure": {"cell": {"a": 5.754}, "sites": [["Zn", "4e", 0.2591, 0.2591, 0.2591], ["Te", "1a", 0, 0, 0], ["Se", "3c", 0, 0.5, 0.5]], "relaxed_in": "r²SCAN+rVV10", "starting_structure": "an ordered model of a disordered alloy, made by putting other elements into a structure from the Materials Project or the Crystallography Open Database and relaxing it with the learned potential PET-OMat"}, "values": {"host_band_gap_eV": 2.13, "stable_charges": [2, 0], "further_charges_may_be_stable": true, "transition_levels": [{"charges": "+2/0", "above_valence_band_eV": 0.13, "below_conduction_band_eV": 2.0}]}, "ground_state": {"method": "r²SCAN+rVV10", "program": "our DFT code", "energy_above_hull_meV_per_atom": 20, "magnetic_order": "none"}, "notes_on_the_results": {"notes": ["VASP then relaxed the perfect cell and eight of the defect's structures in HSE06, on the same lattice but without dispersion forces. The perfect cell's atoms hardly moved. The valence-band top is the perfect cell's highest level, moved by r²SCAN's step from its k-point to the true top, and the gap of 2.1 eV is HSE06's by our DFT code. These values leave out spin–orbit coupling, which narrows the ground state's gap by 0.17 eV.", "With r²SCAN+rVV10, VASP also relaxed the states that are stable or nearly so in a larger supercell, of 96 atoms whose images lie 14.1 Å apart, and corrected them likewise. That changed their energies by +0.01 eV at +2, −0.01 eV at +1, +0.06 eV at 0, 0.00 eV at −1 and −0.16 eV at −2. HSE06 wasn't run in that cell, and its energies at those charges are given the same changes.", "As the Fermi level rises through the gap, the defect's charge goes from +2 to 0. (+2/0) lies 0.13 eV above the valence-band top and 2.00 eV below the conduction-band bottom. It takes more than one electron at once, but there the charge +1 lies 0.02 eV higher, so near that a negative U isn't shown. No negative state was found to be stable in the gap (though the crossing (0/−2) lies only 0.12 eV inside the conduction band).", "Counting from the valence-band top, the study from r²SCAN+rVV10's energies, in the same gap, has (+1/0) at 0.15 eV; (0/−2) at 2.11 eV.", "At a charge of 0, it has 1 Se at 2.29 Å and 2 Zn at 2.39 to 2.42 Å, and one Se atom has moved 1.2 Å away from it. At a charge of +2, it has 1 Se at 2.36 Å, 1 Zn at 2.42 Å and 1 Te at 2.57 Å, and one Zn atom has moved 1.1 Å away from it.", "At a charge of −2 it can rearrange, but the best such structure that was found misses being stable by 0.23 eV where it comes nearest: it has 4 Zn at 2.37 Å.", "The defect's own relaxation in HSE06 gained 0.30 eV at +4, 0.06 eV at +3, 0.34 eV at +2, 0.03 eV at +1, 0.01 eV at 0, 0.02 eV at −1 and 0.01 eV at −2.", "That near the valence-band top, and at so high a charge, (+2/0) may not lie in the gap at all, given the error of the correction for the cell's size."]}, "run_times": {"this_property": ["Our DFT code, r²SCAN single point, 2 runs (8 atoms): 8 s (54 k-points) and 8 s (256 k-points) on 4 vCPUs (AMD EPYC).", "Our DFT code, r²SCAN single point with band energies, 3 runs (8 atoms): from 7 s (54 k-points, bands at 3 k-points) to 10 s (54 k-points, bands at 36 k-points) on 4 vCPUs (AMD EPYC), summing to 25 s.", "Our DFT code, HSE06 single point (8 atoms, 54 k-points): 17 s on 16 vCPUs (AMD EPYC).", "Our DFT code, r²SCAN DFPT Γ-point phonons, permittivity and Born charges with their ground state (8 atoms, 5×5×5 k-mesh, 7×7×7 k-mesh for the density and further k-points of its own for the field's response): 40 s on 16 vCPUs (AMD EPYC).", "pydefect, finite-size charge corrections, 50 runs: 2 to 6 s each on 4 vCPUs, summing to 1.9 min.", "Its runs, timed or not, include those on the perfect crystal, and the semilocal search for the defect's structures."]}}